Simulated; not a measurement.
{"material": "amorphous SiO₂/largely crystalline HfO₂ with an oxide layer of 75% Gd and 25% In", "family": "dipole layers between amorphous silica and largely crystalline hafnia", "design": {"dopant": "Gd", "codopant": "In", "share": 25}, "added_cations_1e14_per_cm2": {"Gd": 5.44, "In": 1.81}, "method": "Learned potentials made this structure. NEP89 quenched the two films, and PET-MAD relaxed them, and then, with every mass set to 25 u, melted the middle of the stack at 5000 K, held it at 3200 K for 4.5 ps, cooled it to 1400 K in 9 ps and then to 100 K, and relaxed it. r²SCAN in VASP at 420 eV (PAW, Γ point, dipole correction) then relaxed it for up to 12 steps, towards 0.12 eV/Å. Atoms tagged 0 stayed where the potentials put them, and those tagged 2 moved as one body. A threshold shift is the vacuum step of a blank, which is the same stack with a layer of HfO₂, less this stack's. The learned potential is poor for open 4f shells, so it melted Y in place of Gd, and only the DFT relaxation tells the two apart. There Gd is trivalent, with its 4f electrons held in the core, so their levels are left out of the gap. Our DFT code has no PAW file of Eu, Gd or Yb with 4f in the core, so VASP calculated these cells. The undoped ones are our DFT code's.", "check_against_measurements": "This method missed its check: for six elements, differences between mean shifts were 0.32 V off, where 0.25 was allowed and predicting no change gives 0.44. That supports a large change's direction, and not its size. The other quantities are unchecked. Measured with Gd alone, in other stacks: about −0.35 V from a cap of unknown dose, though +0.11 V without the gate's silicon overlayer (Caraveo-Frescas et al., Applied Physics Letters, 2012). No measured shift was compared for In.", "limits": "There is no silicon channel, gate metal or fixed charge, and the layer was put at the interface by hand. The potentials have no explicit long-range electrostatics. PET-MAD's energies favour large dipoles more than r²SCAN's do, so it probably exaggerates differences between layers. The slab's free faces can set its gap. The melt's height is fixed by an assumed volume for each oxide, which the added thickness mostly repeats.", "note": "This is one small glass. Its step scatters from glass to glass by 0.6 to 1.2 V, depending on the layer, so only the mean of many is a prediction. A state's shares are of its weight inside VASP's PAW spheres, and another division would give other shares.", "zero_of_the_shifts": "The blank only adds HfO₂ to HfO₂, which should shift nothing, yet its vacuum step lies 0.26 ± 0.05 V from that of the stack with no layer, for an unknown cause. So the zero of these shifts is unsure by about that much, and those from the blank were mostly more negative than the measured ones.", "threshold_shift_of_all_cells_V": {"mean": -0.324, "standard_error": 0.075, "cells": 127, "mean_from_the_stack_with_no_layer": -0.064}, "r2SCAN": {"vacuum_step_hafnia_less_silica_eV": -1.298, "slab_gap_eV": 3.108, "highest_filled_state_shares": {"O": 0.95, "Si": 0.01, "Hf": 0.0, "In": 0.0, "Gd": 0.05}, "lowest_empty_state_shares": {"O": 0.39, "Si": 0.01, "Hf": 0.16, "In": 0.37, "Gd": 0.07}, "threshold_shift_V": -0.119, "largest_force_left_eV_per_angstrom": 0.066, "dopants": {"Gd": {"effective_coordination_number": 5.37, "oxygen_bond_angstrom": 2.291, "share_of_its_oxygens_on_Si": 0.47, "share_of_its_oxygens_on_Hf": 0.63}, "In": {"effective_coordination_number": 5.17, "oxygen_bond_angstrom": 2.169, "share_of_its_oxygens_on_Si": 0.67, "share_of_its_oxygens_on_Hf": 0.33}}, "Si_O_Si_bridges": 39, "oxygens_on_one_Si": 18, "O_O_bonds": 0}, "structure_from_the_learned_potentials": {"cell_angstrom": [10.5, 10.5, 29.0], "elements": "O O O O O O Si O O O O O Si Si O O Si O O Si O O Si Si O O O Si O Si Si O O O O O Si O O O Si O O Si Si Si O Si Si Si Si Si O O Si Si O O O O O Si O O Si O O O O O O O Hf O Hf Hf O Hf Hf Hf O Hf O O O O O O O Hf Hf O Hf Hf O O O O Hf O O O Hf O O O O Hf O O O O O Hf O O O Hf Hf Hf O Hf O O O Hf Hf O O O O O O O O O O Hf Hf O O O Hf O O O In O Gd Gd O O Gd O O Gd Gd O O Gd O O O In", "tags": "11011101000011110100001111110101011001101010001011111001111110011000000121112121222212212121211121221121211211122111211112222122112212222121112211111111111111111111", "positions_angstrom": [[8.796, 4.185, 11.145], [3.314, 0.975, 13.625], [5.738, 10.232, 6.159], [4.014, 8.986, 12.773], [10.233, 9.534, 19.327], [7.489, 4.349, 16.13], [6.43, 6.566, 7.387], [4.242, 2.09, 15.881], [1.25, 0.537, 7.272], [0.655, 1.933, 5.152], [3.642, 8.702, 6.597], [6.142, 5.999, 8.909], [7.421, 9.505, 13.142], [4.95, 6.567, 9.88], [10.069, 1.332, 8.95], [4.316, 0.113, 10.594], [0.728, 7.141, 7.788], [4.609, 2.589, 9.438], [9.621, 7.134, 5.242], [8.644, 1.46, 8.126], [10.139, 5.967, 7.546], [3.02, 0.403, 5.479], [4.732, 3.582, 10.754], [9.24, 1.418, 13.146], [9.722, 6.306, 12.17], [8.196, 1.904, 11.979], [10.305, 4.205, 13.451], [3.333, 1.348, 17.021], [0.461, 9.756, 5.046], [4.953, 9.292, 11.485], [0.999, 1.764, 8.309], [4.402, 5.192, 10.569], [2.16, 6.698, 7.136], [3.692, 2.927, 11.803], [6.295, 3.469, 11.151], [4.944, 6.432, 6.673], [1.363, 0.512, 5.656], [7.843, 2.391, 9.257], [0.255, 1.498, 12.683], [7.773, 0.113, 7.9], [3.848, 1.163, 9.386], [8.379, 9.39, 5.73], [7.78, 5.009, 13.506], [7.14, 9.61, 6.787], [4.124, 10.233, 6.537], [3.674, 7.267, 7.308], [7.296, 0.758, 16.91], [10.28, 2.947, 6.137], [1.134, 4.474, 14.328], [9.748, 7.81, 12.741], [1.133, 8.37, 10.653], [7.79, 2.939, 10.809], [3.702, 7.476, 18.34], [0.056, 8.493, 7.193], [9.87, 8.713, 5.74], [6.76, 5.011, 14.747], [0.834, 7.497, 9.323], [1.78, 9.809, 10.494], [8.752, 10.388, 13.319], [0.358, 7.853, 13.975], [10.232, 8.687, 11.489], [9.252, 5.818, 6.189], [8.962, 2.128, 6.675], [5.292, 7.789, 10.89], [9.118, 4.895, 12.565], [9.746, 4.379, 5.546], [3.961, 7.389, 8.903], [6.796, 8.162, 7.45], [7.65, 5.815, 6.595], [4.055, 0.388, 8.03], [0.745, 3.134, 7.452], [2.228, 1.717, 9.43], [5.119, 6.73, 22.423], [8.375, 4.441, 19.617], [6.434, 0.588, 18.832], [8.612, 2.223, 16.547], [5.118, 2.846, 23.897], [6.801, 7.88, 19.719], [3.368, 4.142, 23.527], [4.76, 7.173, 16.589], [1.619, 2.847, 23.899], [6.87, 9.393, 23.524], [10.369, 0.363, 22.138], [6.868, 2.892, 21.942], [9.703, 3.773, 17.459], [5.121, 8.098, 23.894], [5.118, 0.038, 23.949], [5.365, 9.516, 19.828], [3.367, 2.891, 21.942], [0.071, 7.546, 16.064], [3.369, 9.393, 23.524], [6.507, 9.662, 14.457], [6.866, 4.142, 23.526], [8.472, 5.494, 17.789], [8.076, 1.681, 20.03], [10.342, 6.122, 18.174], [3.369, 0.364, 22.135], [2.372, 10.071, 19.146], [8.617, 6.728, 22.424], [10.372, 8.143, 21.938], [0.911, 5.684, 15.447], [7.531, 9.357, 18.621], [10.369, 9.39, 23.526], [1.562, 1.792, 20.357], [3.37, 5.615, 22.137], [10.046, 1.332, 17.702], [5.278, 1.731, 20.363], [1.618, 6.728, 22.422], [3.445, 7.83, 15.285], [2.486, 4.871, 13.5], [1.123, 8.122, 17.659], [8.619, 8.097, 23.895], [8.618, 0.039, 23.954], [6.728, 3.457, 20.009], [5.482, 3.977, 14.6], [5.03, 6.87, 20.385], [10.37, 2.89, 21.944], [0.775, 10.154, 17.748], [0.066, 7.668, 19.58], [3.314, 2.484, 19.73], [8.642, 7.116, 20.212], [5.12, 1.479, 22.424], [3.37, 8.142, 21.94], [1.618, 5.288, 23.95], [5.118, 5.288, 23.951], [3.584, 5.714, 19.384], [1.619, 1.478, 22.426], [8.62, 2.848, 23.899], [4.809, 4.142, 19.712], [2.154, 4.302, 19.396], [8.615, 5.288, 23.953], [6.867, 5.614, 22.137], [1.922, 7.028, 20.259], [6.872, 8.143, 21.939], [1.618, 8.097, 23.893], [6.871, 0.366, 22.136], [1.62, 0.038, 23.952], [3.516, 8.771, 19.881], [10.368, 4.142, 23.528], [1.647, 3.258, 15.261], [6.681, 6.525, 18.19], [5.455, 8.971, 16.725], [8.621, 1.48, 22.427], [10.366, 5.615, 22.139], [8.7, 7.026, 16.348], [6.452, 9.817, 11.875], [5.336, 3.657, 16.768], [2.046, 7.353, 11.483], [1.381, 4.352, 17.23], [7.656, 9.122, 16.34], [9.944, 9.459, 16.24], [3.931, 5.145, 17.304], [10.076, 2.637, 19.573], [2.562, 0.079, 16.442], [6.094, 6.398, 15.233], [4.275, 9.905, 14.822], [2.606, 7.099, 13.387], [4.444, 1.173, 18.207], [2.36, 2.387, 17.808], [2.082, 0.938, 11.839], [8.181, 8.049, 13.171], [8.945, 2.062, 14.643], [6.7, 2.811, 18.088], [3.633, 2.994, 13.938]]}, "structure_after_r2SCAN": {"cell_angstrom": [10.5, 10.5, 29.0], "elements": "O O O O O O Si O O O O O Si Si O O Si O O Si O O Si Si O O O Si O Si Si O O O O O Si O O O Si O O Si Si Si O Si Si Si Si Si O O Si Si O O O O O Si O O Si O O O O O O O Hf O Hf Hf O Hf Hf Hf O Hf O O O O O O O Hf Hf O Hf Hf O O O O Hf O O O Hf O O O O Hf O O O O O Hf O O O Hf Hf Hf O Hf O O O Hf Hf O O O O O O O O O O Hf Hf O O O Hf O O O In O Gd Gd O O Gd O O Gd Gd O O Gd O O O In", "tags": "11011101000011110100001111110101011001101010001011111001111110011000000121112121222212212121211121221121211211122111211112222122112212222121112211111111111111111111", "positions_angstrom": [[8.77, 4.15, 11.194], [3.189, 0.969, 13.608], [5.738, 10.232, 6.159], [4.002, 8.96, 12.792], [10.143, 9.474, 19.306], [7.37, 4.344, 16.146], [6.43, 6.566, 7.387], [4.189, 2.008, 15.879], [1.25, 0.537, 7.272], [0.655, 1.933, 5.152], [3.642, 8.702, 6.597], [6.142, 5.999, 8.909], [7.372, 9.498, 13.161], [4.939, 6.552, 9.878], [10.068, 1.334, 8.946], [4.266, 0.066, 10.594], [0.728, 7.141, 7.788], [4.608, 2.559, 9.439], [9.621, 7.134, 5.242], [8.644, 1.46, 8.126], [10.139, 5.967, 7.546], [3.02, 0.403, 5.479], [4.704, 3.573, 10.736], [9.12, 1.429, 13.174], [9.653, 6.288, 12.206], [8.059, 1.889, 12.012], [10.17, 4.212, 13.556], [3.251, 1.318, 17.039], [0.461, 9.756, 5.046], [4.92, 9.268, 11.492], [0.999, 1.764, 8.309], [4.354, 5.178, 10.533], [2.16, 6.698, 7.136], [3.684, 2.916, 11.798], [6.267, 3.514, 11.117], [4.944, 6.432, 6.673], [1.363, 0.512, 5.656], [7.845, 2.383, 9.269], [0.131, 1.585, 12.708], [7.773, 0.113, 7.9], [3.834, 1.138, 9.395], [8.379, 9.39, 5.73], [7.664, 5.017, 13.519], [7.14, 9.61, 6.787], [4.124, 10.233, 6.537], [3.674, 7.267, 7.308], [7.234, 0.675, 16.934], [10.28, 2.947, 6.137], [1.062, 4.454, 14.327], [9.69, 7.807, 12.73], [1.054, 8.409, 10.627], [7.747, 2.931, 10.816], [3.606, 7.418, 18.365], [0.056, 8.493, 7.193], [9.87, 8.713, 5.74], [6.652, 5.028, 14.773], [0.805, 7.483, 9.327], [1.648, 9.867, 10.433], [8.707, 10.377, 13.318], [0.318, 7.876, 13.945], [10.136, 8.668, 11.454], [9.252, 5.818, 6.189], [8.962, 2.128, 6.675], [5.268, 7.759, 10.908], [9.024, 4.89, 12.612], [9.746, 4.379, 5.546], [3.961, 7.389, 8.903], [6.796, 8.162, 7.45], [7.65, 5.815, 6.595], [4.055, 0.388, 8.03], [0.745, 3.134, 7.452], [2.228, 1.73, 9.418], [5.057, 6.722, 22.422], [8.271, 4.406, 19.603], [6.331, 0.511, 18.822], [8.509, 2.159, 16.578], [5.056, 2.838, 23.895], [6.739, 7.849, 19.733], [3.306, 4.134, 23.525], [4.635, 7.165, 16.618], [1.557, 2.838, 23.898], [6.808, 9.385, 23.523], [10.307, 0.355, 22.137], [6.807, 2.884, 21.941], [9.6, 3.733, 17.428], [5.059, 8.09, 23.893], [5.056, 0.03, 23.947], [5.273, 9.461, 19.819], [3.305, 2.883, 21.94], [0.041, 7.543, 16.009], [3.307, 9.384, 23.523], [6.452, 9.667, 14.471], [6.804, 4.134, 23.525], [8.417, 5.453, 17.793], [8.006, 1.651, 20.037], [10.275, 6.03, 18.265], [3.307, 0.356, 22.133], [2.278, 10.005, 19.142], [8.555, 6.72, 22.423], [10.31, 8.135, 21.937], [0.912, 5.702, 15.42], [7.459, 9.321, 18.655], [10.307, 9.382, 23.524], [1.523, 1.759, 20.366], [3.308, 5.607, 22.136], [9.984, 1.292, 17.678], [5.22, 1.693, 20.365], [1.556, 6.72, 22.421], [3.332, 7.838, 15.33], [2.36, 4.812, 13.408], [1.036, 8.058, 17.646], [8.557, 8.089, 23.894], [8.556, 0.031, 23.952], [6.668, 3.37, 19.992], [5.355, 4.011, 14.606], [4.972, 6.834, 20.391], [10.308, 2.882, 21.943], [0.677, 10.09, 17.742], [-0.004, 7.621, 19.589], [3.256, 2.461, 19.738], [8.574, 7.099, 20.232], [5.058, 1.471, 22.422], [3.308, 8.133, 21.938], [1.556, 5.28, 23.948], [5.056, 5.28, 23.95], [3.542, 5.668, 19.415], [1.557, 1.47, 22.425], [8.558, 2.84, 23.898], [4.77, 4.096, 19.689], [2.115, 4.276, 19.446], [8.553, 5.28, 23.951], [6.805, 5.606, 22.135], [1.854, 7.01, 20.274], [6.81, 8.135, 21.938], [1.556, 8.089, 23.892], [6.809, 0.358, 22.135], [1.558, 0.03, 23.95], [3.426, 8.725, 19.885], [10.306, 4.134, 23.527], [1.61, 3.26, 15.268], [6.649, 6.546, 18.175], [5.346, 8.951, 16.777], [8.559, 1.472, 22.426], [10.304, 5.606, 22.137], [8.719, 6.922, 16.33], [6.422, 9.793, 11.878], [5.25, 3.607, 16.78], [1.997, 7.451, 11.488], [1.307, 4.368, 17.255], [7.566, 8.994, 16.358], [9.878, 9.416, 16.224], [3.874, 5.127, 17.321], [10.024, 2.608, 19.569], [2.435, 0.074, 16.468], [6.001, 6.428, 15.263], [4.209, 9.923, 14.836], [2.592, 7.055, 13.378], [4.361, 1.122, 18.224], [2.325, 2.401, 17.822], [1.949, 1.002, 11.815], [8.135, 8.044, 13.211], [8.789, 2.051, 14.668], [6.637, 2.733, 18.068], [3.559, 2.977, 13.93]]}, "run_times": ["melt and quench of 2 cells with the learned potential PET-MAD, 64 runs (164 atoms): 2,525 to 8,018 s each on 4 vCPUs (AMD EPYC, Intel Xeon).", "r²SCAN relaxation in VASP, 128 runs (164 atoms): 1,011 to 12,956 s each on 16 vCPUs (AMD EPYC, Intel Xeon).", "HSE06 single point in VASP, 4 runs (164 atoms): 1,352 to 2,880 s each on 16 vCPUs (AMD EPYC)."]}